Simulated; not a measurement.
{"formula": "Hf2ON2", "space_group": "P1", "property": "orbital make-up of the electronic states", "method": {"name": "r²SCAN, with Löwdin's projections of the states", "program": "our DFT code", "known_error": "In our tests on 61 crystals, our DFT code and VASP agreed within 0.05 eV on a centre and 1 point on a share nine times in ten, but another choice of orbitals often changes a share by 10 to 60% of itself, and typically moves a centre by 0.1 eV, or by 0.3 for an early metal's d and 0.7 for a metal's p."}, "notes": ["Our DFT code projects the states on free atoms' orbitals, made orthogonal by Löwdin's method, and our own script averages over energy, so counts and shares are approximate.", "A shell's centre is the mean energy of the middle 80% of its filled states, over all its element's atoms, and its marks are the means around their 10% and 90% points. Its count includes its share of the bonds, so a formally empty shell has one too.", "What a shell has below the lowest energy that is counted, as in the 2s bands of N, O and F, is left out, so its count can be short.", "Energies are from the valence-band top, and states are counted down to −12 eV. A shell may have gaps between its marks, so its centre is a mean and needn't be a level. Weight in a distant band can pull a mark far out, and the centre too.", "The shares of the highest filled and the lowest empty state are means over any states that are degenerate with them. Those within 0.3 eV can differ, since a flatter band nearby can outweigh that state.", "The rest of the states lies in shells that aren't named, such as most elements' outer s, or in no orbital, as between the atoms. Most metals' empty p shells aren't projected on, so their neighbours' counts and shares take in part of that weight.", "These states are calculated without spin–orbit coupling, which would split Hf 5d.", "The remaining notes are on the crystal's structure and ground state.", "The gap in r²SCAN is typically 20 to 30% too narrow, by our tests."], "structure": {"cell": {"a": 8.69, "b": 8.697, "c": 8.712, "alpha": 109.47, "beta": 109.54, "gamma": 109.3}, "sites": [["Hf", "1a", 0, 0, 0], ["Hf", "1a", 0.0053, 0.5154, 0.4898], ["Hf", "1a", 0.0399, 0.7629, 0.2881], ["Hf", "1a", 0.2229, 0.968, 0.7476], ["Hf", "1a", 0.2573, 0.2168, 0.4667], ["Hf", "1a", 0.2637, 0.7302, 0.9616], ["Hf", "1a", 0.2888, 0.5428, 0.2419], ["Hf", "1a", 0.4771, 0.2588, 0.2201], ["Hf", "1a", 0.5122, 0.5205, 0.0138], ["Hf", "1a", 0.5198, 0.0278, 0.51], ["Hf", "1a", 0.5481, 0.7709, 0.7932], ["Hf", "1a", 0.7218, 0.4798, 0.7546], ["Hf", "1a", 0.7545, 0.7901, 0.5286], ["Hf", "1a", 0.7645, 0.3011, 0.0397], ["Hf", "1a", 0.7881, 0.0433, 0.2468], ["Hf", "1a", 0.9693, 0.2594, 0.718], ["O", "1a", 0.0232, 0.0614, 0.778], ["O", "1a", 0.0604, 0.2917, 0.5203], ["O", "1a", 0.2311, 0.2858, 0.238], ["O", "1a", 0.273, 0.7848, 0.2308], ["O", "1a", 0.4578, 0.4745, 0.7278], ["O", "1a", 0.472, 0.2397, 0.9532], ["O", "1a", 0.4908, 0.7723, 0.5317], ["O", "1a", 0.9712, 0.519, 0.7354], ["N", "1a", 0.0011, 0.9732, 0.2316], ["N", "1a", 0.0453, 0.5012, 0.2637], ["N", "1a", 0.2315, 0.4648, 0.9662], ["N", "1a", 0.2481, 0.9789, 0.0152], ["N", "1a", 0.2789, 0.7462, 0.7251], ["N", "1a", 0.2858, 0.0264, 0.5519], ["N", "1a", 0.5143, 0.252, 0.4678], ["N", "1a", 0.5418, 0.7829, 0.0446], ["N", "1a", 0.5498, 0.5427, 0.2739], ["N", "1a", 0.7357, 0.2738, 0.2744], ["N", "1a", 0.7386, 0.9996, 0.4579], ["N", "1a", 0.7506, 0.2414, 0.7737], ["N", "1a", 0.7674, 0.0448, 0.9832], ["N", "1a", 0.7775, 0.5592, 0.0344], ["N", "1a", 0.7797, 0.7372, 0.7596], ["N", "1a", 0.9633, 0.7416, 0.492]], "relaxed_in": "r²SCAN", "starting_structure": "a calculated one from the Materials Project"}, "values": {"filled_shells": {"Hf 5d": {"electrons_per_atom": 1.9, "centre_eV": -3.38, "lower_mark_eV": -5.3, "upper_mark_eV": -1.3}, "O 2p": {"electrons_per_atom": 5.0, "centre_eV": -4.12, "lower_mark_eV": -5.4, "upper_mark_eV": -1.7}, "N 2p": {"electrons_per_atom": 4.2, "centre_eV": -2.22, "lower_mark_eV": -4.3, "upper_mark_eV": -0.6}}, "shares_within_0.3_eV_of_the_valence_band_top_percent": {"N 2p": 80, "Hf 5d": 10, "O 2p": 6, "the rest": 4}, "shares_within_0.3_eV_of_the_conduction_band_bottom_percent": {"Hf 5d": 89, "N 2p": 6, "O 2p": 2, "the rest": 2}, "shares_of_the_highest_filled_state_percent": {"N 2p": 83, "Hf 5d": 8, "O 2p": 4, "the rest": 4}, "shares_of_the_lowest_empty_state_percent": {"Hf 5d": 91, "N 2p": 6, "O 2p": 2, "the rest": 2}}, "ground_state": {"method": "r²SCAN", "program": "our DFT code", "energy_above_hull_meV_per_atom": 0, "magnetic_order": "none"}, "run_times": {"this_property": ["Our DFT code, r²SCAN single point with density of states (40 atoms, 4×4×4 k-mesh, 8×8×8 k-mesh for the density of states): 15 min on 16 vCPUs (AMD EPYC)."]}}